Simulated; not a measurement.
{"formula": "HfTe5", "space_group": "Cmcm", "property": "dilute substitutional solute", "of": {"solute": "As"}, "method": {"name": "r²SCAN+rVV10 supercell, relaxed in a fixed cell and corrected for its strain", "program": "dft", "known_error": "In pure non-magnetic metals, plain r²SCAN missed 22 measured heats of solution by 0.13 eV on average and up to 0.5, 32 changes of volume by 0.6 Å³ and up to 3.8, with transition metals' the worst, and 18 bindings with a vacancy by 0.07 eV and up to 0.2, and all three heats at saturation were 0.3 to 0.7 eV too high; no compound was checked."}, "notes": ["One atom of As took the place of one of Te or Hf in a supercell of 60 atoms that repeats every 12.4 Å, and the atoms were relaxed in the fixed cell. Each of four unlike sites was calculated.", "An element's sites are numbered in the order in which the structure lists them.", "The values leave out spin–orbit coupling."], "caution": "Some of these results are doubtful; see the notes after them.", "structure": {"cell": {"a": 3.997, "b": 14.731, "c": 13.71}, "sites": [["Hf", "4c", 0, 0.184, 0.25], ["Te", "4c", 0, 0.8335, 0.25], ["Te", "8f", 0, 0.2891, 0.0657], ["Te", "8f", 0, 0.4294, 0.6495]], "relaxed_in": "r²SCAN+rVV10", "starting_structure": "a measured one from the Crystallography Open Database"}, "values": {"replaces": "Te", "site": ["Te", "8f", 0, 0.2891, 0.0657], "heat_of_solution_from_its_element_eV": 0.26, "chemical_potential_of_the_replaced_atom_for_that_heat_from_its_element_eV": -0.03, "heat_of_solution_at_saturation_eV": 0.26, "change_of_volume_Å3_per_solute_atom": -10.2}, "ground_state": {"method": "r²SCAN+rVV10", "program": "dft", "energy_above_hull_meV_per_atom": 0, "magnetic_order": "none"}, "notes_on_the_results": {"notes": ["Its heat of solution on Te2 is 0.26 eV, counted from grey As (space group R-3m). That is for the growth of the host that favours the solute most, with a chemical potential, counted from the element at 0 K, of −0.03 eV for Te, in equilibrium with solid HfTe₂ from the Materials Project. The heat would be 0.67 eV on Te3, 0.72 eV on Te1 and 1.07 eV on Hf, in the growth that favours each. So those differences needn't be site preferences. The As prefers the site of Te2 to that of Hf by 0.94 eV where the host is grown poorest in Te, and the site of Te2 to that of Hf by 0.78 eV where it is poorest in Hf. None of the compounds of As that were calculated would form first in that growth, so the heat at saturation is the same. The higher the heat at saturation, the less dissolves.", "With the As on Te2, relaxing moves the nearest atoms: 4 Te by 0.11 Å inwards on average; 1 Hf by 0.10 Å inwards. The As ends 0.10 Å off the site, and as nearest neighbours has 4 Te at 2.72 to 3.28 Å and 1 Hf at 2.88 Å. By the cell's stress and the host's bulk modulus, each atom of As would shrink the crystal by 10.2 Å³, or 30% of a mean atom's volume. This state has no moments, and no run started with one on the solute.", "On Te3 the As would change the volume by −6.1 Å³, and has 1 Te at 2.61 Å and 2 Hf at 2.70 Å. On Te1 it would change the volume by −9.7 Å³, and has 2 Hf at 2.79 Å and 4 Te at 3.10 Å. On Hf it would change the volume by +2.8 Å³, ends 0.68 Å off the site, and has 5 Te at 2.65 to 3.03 Å.", "No site between the atoms was calculated. Each cell was relaxed again after the As had been pushed 0.3 Å off its place, so that no symmetry could hold it. That lowered the cell's energy by 0.36 eV for the lone As on Hf, and the results above are for that form. A lower form may still have been missed. Zero-point motion and the entropy of vibrations are left out.", "Only the neutral solute was calculated. The host's bands only touch or overlap slightly, so the real crystal may have a gap, and a charged solute may then cost less.", "The remaining notes are on the crystal's structure and ground state.", "The ground state's bands, in r²SCAN+rVV10, touch or overlap only slightly, and that functional can close a real gap.", "Spin–orbit coupling takes the ground state's density of states at the Fermi level from 0.04 to 0.01 per eV per atom."]}, "run_times": {"this_property": ["Choice of a supercell: 5 s on 16 vCPUs (Intel Xeon).", "r²SCAN+rVV10 single point (12 atoms, 360 k-points): 38 s on 16 vCPUs (AMD EPYC).", "r²SCAN+rVV10 single point, 7 runs: from 49 s (12 atoms, 360 k-points) to 4.7 min (60 atoms, 72 k-points) on 16 vCPUs (AMD EPYC), summing to 17 min.", "r²SCAN+rVV10 relaxation in a fixed cell, 13 runs (60 atoms, 8 k-points): from 60 s (6 steps) to 2.8 min (10 steps) on 16 vCPUs (AMD EPYC), summing to 20 min.", "Together these used 10 vCPU-hours.", "Its runs, timed or not, include those on the perfect crystal, but not any shared ones behind its elements' energies and its competing phases."]}}